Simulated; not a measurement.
{"material": "amorphous SiO₂/largely crystalline HfO₂ with an oxide layer of 50% La and 50% Th", "family": "dipole layers between amorphous silica and largely crystalline hafnia", "design": {"dopant": "Th", "codopant": "La", "share": 50}, "added_cations_1e14_per_cm2": {"La": 3.63, "Th": 3.63}, "method": "Learned potentials made this structure. NEP89 quenched the two films, and PET-MAD relaxed them, and then, with every mass set to 25 u, melted the middle of the stack at 5000 K, held it at 3200 K for 4.5 ps, cooled it to 1400 K in 9 ps and then to 100 K, and relaxed it. r²SCAN at 500 eV (PAW, Γ point, dipole correction) then relaxed it for up to 12 steps, towards 0.12 eV/Å. Atoms tagged 0 stayed where the potentials put them, and those tagged 2 moved as one body. The undoped stacks' and crystalline oxides' values were calculated beforehand in the DFT code, with the same PAW files. A threshold shift is the vacuum step of a blank, which is the same stack with a layer of HfO₂, less this stack's.", "check_against_measurements": "This method missed its check: for six elements, differences between mean shifts were 0.32 V off, where 0.25 was allowed and predicting no change gives 0.44. That supports a large change's direction, and not its size. The other quantities are unchecked. No measured shift was compared for Th.", "limits": "There is no silicon channel, gate metal or fixed charge, and the layer was put at the interface by hand. The potentials have no explicit long-range electrostatics. PET-MAD's energies favour large dipoles more than r²SCAN's do, so it probably exaggerates differences between layers. The slab's free faces can set its gap. The melt's height is fixed by an assumed volume for each oxide, which the added thickness mostly repeats.", "note": "This is one small glass. Its step scatters from glass to glass by 0.6 to 1.2 V, depending on the layer, so only the mean of many is a prediction. A state's shares are as the DFT code divides it among the atoms, and another division would give other shares.", "zero_of_the_shifts": "The blank only adds HfO₂ to HfO₂, which should shift nothing, yet its vacuum step lies 0.26 ± 0.05 V from that of the stack with no layer, for an unknown cause. So the zero of these shifts is unsure by about that much, and those from the blank were mostly more negative than the measured ones.", "threshold_shift_of_all_cells_V": {"mean": -0.472, "standard_error": 0.069, "cells": 128, "mean_from_the_stack_with_no_layer": -0.207}, "r2SCAN": {"vacuum_step_hafnia_less_silica_eV": -1.679, "slab_gap_eV": 4.191, "highest_filled_state_shares": {"O": 0.93, "Si": 0.01, "Hf": 0.01, "Th": 0.0, "La": 0.04}, "lowest_empty_state_shares": {"O": 0.39, "Si": 0.0, "Hf": 0.61, "Th": 0.0, "La": 0.0}, "threshold_shift_V": 0.945, "largest_force_left_eV_per_angstrom": 0.102, "dopants": {"La": {"effective_coordination_number": 4.91, "oxygen_bond_angstrom": 2.425, "share_of_its_oxygens_on_Si": 0.62, "share_of_its_oxygens_on_Hf": 0.48}, "Th": {"effective_coordination_number": 6.07, "oxygen_bond_angstrom": 2.372, "share_of_its_oxygens_on_Si": 0.25, "share_of_its_oxygens_on_Hf": 0.79}}, "Si_O_Si_bridges": 41, "oxygens_on_one_Si": 14, "O_O_bonds": 0}, "structure_from_the_learned_potentials": {"cell_angstrom": [10.5, 10.5, 29.0], "elements": "O O Si O O O O O O O Si O O O Si Si O O Si Si O O Si Si O O Si O Si Si O Si Si Si Si Si O Si Si O Si O Si O O O O O Si O O O O O O Si O O O O O O O Si O O Si O O O O O O Hf Hf Hf O O O Hf O O O O O Hf O O O Hf Hf Hf O O O Hf O O O O O Hf O O O O O O O Hf O O O O Hf O Hf O O Hf Hf O O O Hf O O O O O Hf O Hf Hf Hf Hf O Hf O O O Hf O Hf O O O Th O O Th O La O La O O O La La O Th Th O O O", "tags": "1010001011010010111101101000001110001111111110101111000010000010000101112211222121112211111212222121121221212212111112122111222222211112111222211111111111111111111111", "positions_angstrom": [[8.73, 8.836, 9.916], [10.096, 2.97, 5.947], [1.469, 10.151, 11.096], [10.276, 7.886, 8.07], [8.275, 9.634, 7.427], [0.673, 5.413, 7.189], [8.333, 5.171, 10.16], [6.567, 9.819, 5.282], [1.199, 6.452, 9.659], [0.332, 0.213, 12.121], [7.968, 6.648, 6.296], [1.149, 0.468, 15.255], [10.433, 0.871, 7.491], [6.603, 4.826, 8.288], [7.83, 9.068, 11.253], [10.237, 1.318, 5.937], [6.208, 6.845, 10.034], [3.742, 3.043, 11.01], [5.215, 1.816, 15.545], [3.236, 8.506, 12.545], [8.426, 7.992, 5.44], [2.316, 4.201, 9.27], [4.392, 4.507, 11.601], [3.906, 7.888, 7.846], [3.021, 7.462, 13.764], [9.047, 0.356, 5.312], [1.273, 0.52, 8.322], [5.052, 3.951, 6.466], [8.095, 9.594, 5.814], [8.754, 8.41, 8.379], [5.958, 4.478, 11.06], [5.318, 8.13, 10.434], [3.093, 2.788, 9.485], [2.573, 0.771, 5.783], [4.541, 2.48, 6.917], [5.128, 10.182, 5.947], [2.736, 0.603, 11.281], [0.492, 4.15, 12.434], [9.537, 0.099, 13.108], [9.734, 9.316, 14.106], [6.755, 5.347, 9.847], [4.186, 8.45, 9.328], [2.191, 5.409, 10.338], [3.747, 5.719, 10.697], [10.256, 3.675, 11.08], [2.347, 10.496, 7.218], [4.09, 4.481, 13.163], [4.578, 6.407, 7.697], [9.063, 3.696, 9.926], [8.039, 2.617, 10.507], [7.967, 7.808, 12.223], [5.97, 8.808, 15.407], [7.896, 7.128, 7.865], [5.435, 1.147, 6.629], [3.135, 2.264, 6.121], [9.962, 4.317, 6.909], [8.253, 10.405, 12.099], [4.354, 2.448, 8.524], [2.32, 7.533, 7.607], [6.473, 6.124, 5.939], [8.878, 5.3, 6.186], [1.109, 0.936, 5.102], [4.558, 7.97, 11.833], [0.96, 6.769, 8.082], [9.624, 3.639, 8.356], [4.681, 8.892, 6.832], [5.628, 5.337, 7.09], [1.888, 1.81, 9.075], [3.78, 10.468, 5.023], [1.925, 8.66, 11.625], [10.305, 5.124, 13.534], [0.972, 10.008, 9.553], [5.874, 5.498, 21.966], [7.129, 1.996, 23.548], [8.637, 3.966, 18.428], [5.663, 1.959, 19.832], [8.597, 5.5, 22.153], [5.875, 1.996, 21.966], [5.837, 0.247, 23.922], [4.042, 8.759, 15.237], [5.835, 7.252, 23.922], [7.355, 5.778, 18.425], [7.274, 4.872, 14.02], [8.544, 7.795, 16.363], [0.582, 3.748, 23.914], [9.713, 7.248, 22.441], [2.088, 5.537, 18.016], [2.513, 9.111, 16.599], [4.653, 3.754, 20.405], [3.256, 0.27, 17.806], [0.328, 9.191, 15.932], [7.131, 8.994, 23.548], [4.641, 0.238, 20.41], [3.349, 1.999, 22.162], [5.877, 8.993, 21.964], [9.712, 3.748, 22.44], [0.583, 0.247, 23.915], [3.884, 6.789, 16.012], [8.599, 8.997, 22.154], [4.283, 1.987, 18.366], [4.577, 3.248, 16.078], [4.461, 7.251, 22.452], [1.816, 3.741, 16.138], [8.278, 7.246, 23.971], [3.024, 3.748, 23.974], [5.026, 7.239, 20.096], [5.836, 3.75, 23.923], [9.921, 3.766, 20.294], [8.276, 3.748, 23.966], [1.874, 8.997, 23.548], [9.847, 7.263, 20.249], [0.582, 7.248, 23.915], [5.429, 1.934, 13.924], [7.538, 8.53, 18.88], [5.835, 5.269, 19.768], [4.886, 9.28, 18.055], [0.538, 2.068, 19.688], [0.625, 5.492, 21.958], [7.017, 3.491, 19.53], [1.875, 5.496, 23.546], [7.13, 5.498, 23.547], [1.923, 3.628, 19.606], [1.931, 7.153, 20.039], [8.315, 3.854, 16.506], [9.712, 0.249, 22.442], [3.347, 9.0, 22.162], [3.023, 0.249, 23.977], [3.348, 5.5, 22.16], [0.622, 1.996, 21.96], [8.278, 0.247, 23.969], [4.463, 0.249, 22.453], [10.311, 0.229, 20.248], [8.915, 7.23, 18.246], [0.701, 8.899, 19.874], [5.92, 9.234, 19.829], [4.463, 3.75, 22.451], [2.421, 9.595, 19.189], [3.018, 3.664, 17.795], [9.997, 5.473, 18.286], [0.624, 8.993, 21.96], [8.595, 1.997, 22.154], [1.876, 1.998, 23.546], [3.021, 7.248, 23.975], [0.879, 5.429, 19.774], [9.766, 2.312, 18.166], [1.754, 1.628, 17.969], [9.415, 0.088, 16.533], [7.281, 9.932, 16.865], [4.632, 5.112, 18.168], [0.674, 7.202, 15.297], [2.09, 5.631, 14.726], [3.609, 9.782, 13.498], [7.368, 2.87, 12.728], [4.136, 0.58, 15.87], [6.261, 4.954, 15.984], [6.843, 0.482, 19.115], [9.19, 1.516, 13.863], [6.339, 9.358, 10.656], [3.089, 1.664, 13.203], [8.812, 6.876, 14.037], [1.665, 5.139, 11.856], [3.366, 7.327, 18.261], [10.414, 2.123, 15.872], [1.191, 3.04, 13.376], [6.622, 1.475, 16.239], [0.07, 8.518, 17.97]]}, "structure_after_r2SCAN": {"cell_angstrom": [10.5, 10.5, 29.0], "elements": "O O Si O O O O O O O Si O O O Si Si O O Si Si O O Si Si O O Si O Si Si O Si Si Si Si Si O Si Si O Si O Si O O O O O Si O O O O O O Si O O O O O O O Si O O Si O O O O O O Hf Hf Hf O O O Hf O O O O O Hf O O O Hf Hf Hf O O O Hf O O O O O Hf O O O O O O O Hf O O O O Hf O Hf O O Hf Hf O O O Hf O O O O O Hf O Hf Hf Hf Hf O Hf O O O Hf O Hf O O O Th O O Th O La O La O O O La La O Th Th O O O", "tags": "1010001011010010111101101000001110001111111110101111000010000010000101112211222121112211111212222121121221212212111112122111222222211112111222211111111111111111111111", "positions_angstrom": [[8.753, 8.824, 9.907], [10.096, 2.97, 5.947], [1.568, 9.974, 10.995], [10.276, 7.886, 8.07], [8.275, 9.634, 7.427], [0.673, 5.413, 7.189], [8.317, 5.093, 10.187], [6.567, 9.819, 5.282], [1.181, 6.412, 9.651], [0.37, 0.024, 11.936], [7.968, 6.648, 6.296], [1.446, 0.261, 14.867], [10.433, 0.871, 7.491], [6.603, 4.826, 8.288], [7.815, 8.994, 11.218], [10.237, 1.318, 5.937], [6.238, 6.813, 9.968], [3.71, 2.989, 11.004], [5.52, 1.529, 15.337], [3.292, 8.293, 12.451], [8.426, 7.992, 5.44], [2.322, 4.168, 9.208], [4.371, 4.433, 11.587], [3.906, 7.888, 7.846], [3.139, 7.235, 13.657], [9.047, 0.356, 5.312], [1.273, 0.52, 8.322], [5.052, 3.951, 6.466], [8.095, 9.594, 5.814], [8.754, 8.41, 8.379], [5.922, 4.435, 11.032], [5.356, 8.089, 10.378], [3.088, 2.758, 9.478], [2.573, 0.771, 5.783], [4.541, 2.48, 6.917], [5.128, 10.182, 5.947], [2.852, 0.387, 11.208], [0.51, 3.869, 12.397], [9.64, -0.102, 12.97], [9.869, 9.094, 13.924], [6.745, 5.302, 9.852], [4.19, 8.445, 9.323], [2.153, 5.338, 10.304], [3.682, 5.656, 10.735], [10.058, 3.456, 11.157], [2.347, 10.496, 7.218], [4.06, 4.429, 13.157], [4.578, 6.407, 7.697], [8.995, 3.611, 9.872], [7.916, 2.511, 10.258], [7.922, 7.704, 12.134], [6.31, 8.669, 15.012], [7.896, 7.128, 7.865], [5.435, 1.147, 6.629], [3.135, 2.264, 6.121], [9.962, 4.317, 6.909], [8.27, 10.312, 12.069], [4.354, 2.448, 8.524], [2.32, 7.533, 7.607], [6.473, 6.124, 5.939], [8.878, 5.3, 6.186], [1.109, 0.936, 5.102], [4.648, 7.807, 11.772], [0.96, 6.769, 8.082], [9.624, 3.639, 8.356], [4.681, 8.892, 6.832], [5.628, 5.337, 7.09], [1.866, 1.782, 9.127], [3.78, 10.468, 5.023], [1.974, 8.468, 11.548], [10.442, 4.711, 13.661], [1.049, 9.899, 9.461], [6.199, 5.079, 21.625], [7.454, 1.577, 23.206], [8.911, 3.587, 18.119], [5.997, 1.559, 19.505], [8.922, 5.081, 21.811], [6.2, 1.578, 21.624], [6.162, -0.172, 23.581], [4.388, 8.505, 15.017], [6.16, 6.834, 23.58], [7.652, 5.392, 18.196], [7.44, 4.671, 13.773], [8.535, 7.242, 16.072], [0.907, 3.33, 23.572], [10.039, 6.829, 22.099], [2.362, 5.175, 17.56], [2.808, 8.837, 16.333], [4.956, 3.335, 20.084], [3.612, -0.105, 17.627], [0.728, 8.98, 15.618], [7.456, 8.576, 23.206], [4.936, -0.175, 20.044], [3.675, 1.58, 21.82], [6.203, 8.574, 21.622], [10.037, 3.329, 22.098], [0.908, -0.171, 23.573], [4.318, 6.527, 15.774], [8.924, 8.578, 21.812], [4.606, 1.637, 18.084], [4.922, 2.965, 15.894], [4.786, 6.832, 22.11], [2.144, 3.273, 15.821], [8.604, 6.827, 23.629], [3.349, 3.329, 23.632], [5.327, 6.85, 19.79], [6.161, 3.332, 23.581], [10.224, 3.383, 19.972], [8.602, 3.329, 23.624], [2.199, 8.578, 23.206], [10.148, 6.834, 19.915], [0.907, 6.829, 23.573], [5.615, 1.716, 13.713], [7.898, 8.165, 18.605], [6.13, 4.862, 19.476], [5.214, 8.838, 17.704], [0.843, 1.671, 19.358], [0.95, 5.073, 21.616], [7.318, 3.09, 19.243], [2.2, 5.077, 23.205], [7.456, 5.079, 23.206], [2.218, 3.274, 19.267], [2.211, 6.725, 19.702], [8.587, 3.484, 16.219], [10.038, -0.17, 22.1], [3.672, 8.582, 21.82], [3.348, -0.17, 23.635], [3.673, 5.081, 21.819], [0.947, 1.577, 21.618], [8.604, -0.172, 23.628], [4.788, -0.17, 22.111], [10.601, -0.175, 19.918], [9.193, 6.822, 17.899], [0.964, 8.494, 19.52], [6.252, 8.818, 19.488], [4.789, 3.332, 22.109], [2.718, 9.139, 18.911], [3.344, 3.287, 17.48], [10.286, 5.078, 17.92], [0.949, 8.574, 21.618], [8.92, 1.578, 21.812], [2.201, 1.579, 23.204], [3.347, 6.829, 23.633], [1.154, 5.032, 19.414], [10.083, 1.966, 17.855], [2.081, 1.192, 17.755], [9.794, -0.234, 16.297], [7.648, 9.586, 16.534], [4.894, 4.774, 17.913], [0.835, 6.999, 15.016], [2.284, 5.361, 14.607], [3.734, 9.55, 13.386], [7.512, 2.616, 12.528], [4.425, 0.31, 15.678], [6.499, 4.808, 15.73], [7.14, 0.081, 18.755], [9.344, 1.312, 13.736], [6.344, 9.339, 10.605], [3.203, 1.372, 13.198], [9.019, 6.661, 13.776], [1.548, 4.969, 11.768], [3.668, 6.944, 17.972], [10.641, 1.904, 15.574], [1.306, 2.699, 13.138], [6.94, 1.118, 15.952], [0.319, 8.131, 17.614]]}, "run_times": ["melt and quench of 2 cells with the learned potential PET-MAD, 64 runs (166 atoms): 2,621 to 6,286 s each on 4 vCPUs (AMD EPYC, Intel Xeon).", "r²SCAN relaxation, 128 runs (166 atoms): 142 to 2,035 s each on 16 vCPUs (AMD EPYC, Intel Xeon).", "HSE06 single point, 4 runs (166 atoms): 445 to 639 s each on 16 vCPUs (AMD EPYC)."]}